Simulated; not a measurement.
{"formula": "AgMnIn4S8", "space_group": "R3m", "property": "core-level shift in X-ray photoemission", "of": {"line": "In 3d", "reference": "indium, in space group 139"}, "method": {"name": "r²SCAN without spin–orbit coupling, with a core electron lifted to the Fermi level on one atom in a supercell of 56 atoms, and the valence electrons relaxed (ΔSCF). Our own script subtracts the reference crystal's result", "program": "VASP 6.6.1", "known_error": "Our only tests on magnets were ten lines of Fe, Co, Ni, NiO, Co₃Sn₂S₂, CuBi₂O₄ and VN (to which r²SCAN gives moments), of which divalent Cu's lay 1.5 eV below the measured one, and the others from 0.7 below to 0.4 above, while in ionic oxides without moments most lines were about 1 eV too high."}, "notes": ["The sites of In are numbered as the structure lists them, and a value without a site is the mean over its atoms.", "A positive shift is a higher binding energy than the reference's. The initial-state part is from the level's depth in the ground state, and the screening part is positive where the hole is screened less well than in the reference. Satellites, vibrations and surfaces are left out.", "The level's depth is from the crystal's own cell, and the screening part from two runs of the supercell with the same settings, with the hole and without. There the hole's atom is a species of its own, and the others may have softer PAW files.", "The reference was calculated at its measured structure.", "The remaining notes are on the crystal's structure and ground state.", "Without a U, r²SCAN can turn an insulating sulfide or selenide with moments into a metal, as r²SCAN did GaV₄S₈ in our tests, though most such metals had no gap in HSE06 either.", "r²SCAN can give a metal moments that are too large, or that the real one lacks, and can choose the wrong order."], "caution": "The crystal's structure or ground state is in some doubt; see the notes after the results.", "values": {"binding_energy_from_the_fermi_level_eV": 444.27, "binding_energy_shift_eV": 0.37, "initial_state_part_eV": -0.28, "screening_part_eV": 0.66, "binding_energy_from_the_fermi_level_by_site_eV": {"In1": 444.7, "In2": 444.13}, "binding_energy_shift_by_site_eV": {"In1": 0.8, "In2": 0.23}, "initial_state_part_by_site_eV": {"In1": 0.19, "In2": -0.44}, "screening_part_by_site_eV": {"In1": 0.61, "In2": 0.67}, "counted_from": "the Fermi level", "reference_counted_from": "the Fermi level"}, "structure": {"cell": {"a": 7.628, "c": 18.514}, "sites": [["Ag", "3a", 0, 0, 0], ["Mn", "3a", 0, 0, 0.3742], ["In", "3a", 0, 0, 0.7569], ["In", "9b", 0.16, 0.84, 0.2146], ["S", "3a", 0, 0, 0.1364], ["S", "3a", 0, 0, 0.6211], ["S", "9b", 0.1517, 0.8483, 0.4628], ["S", "9b", 0.1815, 0.8185, 0.9656]], "relaxed_in": "r²SCAN", "starting_structure": "a calculated one from the Alexandria database"}, "ground_state": {"method": "r²SCAN", "program": "our DFT code", "energy_above_hull_meV_per_atom": 23, "magnetic_order": "ferromagnetic"}, "notes_on_the_results": {"notes": ["The spins were started in the crystal's ferromagnetic order. The reference, indium, is calculated with no moments allowed, so any shift includes what the moments themselves do.", "The remaining notes are on the crystal's structure and ground state.", "The Mn ions lie on a symmetry axis and, by a rough count from the net moment, may have their d level partly filled. Uniform strains that split it led to no clearly lower state, but no run started from a Jahn–Teller distortion that alternates from ion to ion. So r²SCAN could have missed a gap that needs such a distortion, or an order of the orbitals or charges."]}, "run_times": {"this_property": ["VASP, r²SCAN ground state with its core levels, 2 runs: 42 s (1 atom, 20×20×20 k-mesh) and 7.0 min (14 atoms, 7×7×7 k-mesh, spin-polarised) on 16 vCPUs (AMD EPYC).", "VASP, r²SCAN ΔSCF core-level binding energy from a ground state and a core-hole run, 3 runs: from 4.8 min (27 atoms, 75 k-points) to 22 min (56 atoms, 3×3×3 k-mesh, spin-polarised) on 16 vCPUs, summing to 46 min.", "Together these used 14 vCPU-hours.", "Its runs, timed or not, include those on its reference."]}}